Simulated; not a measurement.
{"series": "A molecule breaks one of a surface atom's bonds (the etchant: HF; the proton's relay: H₂O; the surface: Si(100)-(2×1), with one H on each dimer atom; the site: 1; the atom's end groups: F; the atom's bonds to the solid: 3; the dopant: P; the kind of bond: one to the solid)", "what_changes": "the bond", "about": "These values are gathered from the members' own records, and the series may have further members that aren't given here. A pair of members is compared in the methods that have both. The methods disagree on it if two put it in opposite orders, each by more than any stated margin, and it's otherwise too close to tell if one is within that margin. Signs are counted likewise. A percentage is null where the mean size is within the margin. Agreement between methods doesn't show that they're right.", "quantities": [{"quantity": "the adsorption energy, in eV", "methods_and_checks": ["Plane-wave PAW DFT on slabs in VASP 6.6.1, with no zero-point terms. A learned potential proposed the structures, r²SCAN+rVV10 converged them, and any other method is a single point on those. Where 17 saddles from the same search were set against experiments, mostly for small molecules on silicon and metals, r²SCAN+rVV10's energy from the gas was off by 0.38 eV on average (70% of their mean size), and too low in 16. Against seven measured activation energies of eliminations from silanes, halodisilanes and germanes in the gas, r²SCAN+rVV10 with zero-point terms was off by 0.18 eV on average (8%), and missed our mark on the changes between like reactions (0.28 eV off, or about 100% of their mean size). On those molecules ωB97M-V (7%) and CCSD(T) (5%) met our marks. The highest step of one atom's removal didn't predict the measured activation energies of eight whole etches of Si and SiO₂, and missed our mark. Three of those, all by halogens or their atoms, had a stage for which no path to a stable product was found, and the other five were off by 0.8 eV on average (about 80%). These checks, and any counts of repeated searches, are from calculations in our DFT code, another code. The quickest 26 of 28 steps that were searched afresh in both codes had the same sort of outcome, though in one a search found only a part of the path. Their r²SCAN+rVV10 barriers and other energies differed by a mean 0.018 eV (under 2%), and by at most 0.05 eV but for two reaction energies (0.13 and 0.28 eV), whose searches probably found different products. The other 2 weren't compared. RPBE has no dispersion term, so can put a state that dispersion binds, as it does a large adsorbed molecule, far too high. The methods' agreement is therefore also counted without it."], "members": [{"member": "to *Si (a back bond)", "note": "Its own record lists a doubt.", "r²SCAN+rVV10": -0.94, "HSE06-D3(BJ)": -0.83, "rev-vdW-DF2": -0.86, "RPBE": -0.27}, {"member": "to *SiH (a dimer bond)", "note": "Its own record lists a doubt.", "r²SCAN+rVV10": -0.94, "HSE06-D3(BJ)": -0.83, "rev-vdW-DF2": -0.87, "RPBE": -0.27}], "agreement": {"margin": 0.03, "all methods but RPBE": {"on_each_member's_sign": {"agree": 2, "disagree": 0}, "on_each_pair's_order": {"agree": 0, "disagree": 0, "too_close_to_tell": 1}}, "all methods": {"on_each_member's_sign": {"agree": 2, "disagree": 0}, "on_each_pair's_order": {"agree": 0, "disagree": 0, "too_close_to_tell": 1}}, "HSE06-D3(BJ) against r²SCAN+rVV10": {"on_each_member's_sign": {"agree": 2, "disagree": 0}, "on_each_pair's_order": {"agree": 0, "disagree": 0, "too_close_to_tell": 1}, "mean_difference": 0.11, "mean_absolute_difference_as_percent_of_the_mean_size": 11.7, "mean_absolute_difference_in_changes_between_members_as_percent_of_their_mean_size": null}, "rev-vdW-DF2 against r²SCAN+rVV10": {"on_each_member's_sign": {"agree": 2, "disagree": 0}, "on_each_pair's_order": {"agree": 0, "disagree": 0, "too_close_to_tell": 1}, "mean_difference": 0.075, "mean_absolute_difference_as_percent_of_the_mean_size": 8.0, "mean_absolute_difference_in_changes_between_members_as_percent_of_their_mean_size": null}, "RPBE against r²SCAN+rVV10": {"on_each_member's_sign": {"agree": 2, "disagree": 0}, "on_each_pair's_order": {"agree": 0, "disagree": 0, "too_close_to_tell": 1}, "mean_difference": 0.67, "mean_absolute_difference_as_percent_of_the_mean_size": 71.3, "mean_absolute_difference_in_changes_between_members_as_percent_of_their_mean_size": null}}}, {"quantity": "the reaction energy, in eV", "methods_and_checks": ["Plane-wave PAW DFT on slabs in VASP 6.6.1, with no zero-point terms. A learned potential proposed the structures, r²SCAN+rVV10 converged them, and any other method is a single point on those. Where 17 saddles from the same search were set against experiments, mostly for small molecules on silicon and metals, r²SCAN+rVV10's energy from the gas was off by 0.38 eV on average (70% of their mean size), and too low in 16. Against seven measured activation energies of eliminations from silanes, halodisilanes and germanes in the gas, r²SCAN+rVV10 with zero-point terms was off by 0.18 eV on average (8%), and missed our mark on the changes between like reactions (0.28 eV off, or about 100% of their mean size). On those molecules ωB97M-V (7%) and CCSD(T) (5%) met our marks. The highest step of one atom's removal didn't predict the measured activation energies of eight whole etches of Si and SiO₂, and missed our mark. Three of those, all by halogens or their atoms, had a stage for which no path to a stable product was found, and the other five were off by 0.8 eV on average (about 80%). These checks, and any counts of repeated searches, are from calculations in our DFT code, another code. The quickest 26 of 28 steps that were searched afresh in both codes had the same sort of outcome, though in one a search found only a part of the path. Their r²SCAN+rVV10 barriers and other energies differed by a mean 0.018 eV (under 2%), and by at most 0.05 eV but for two reaction energies (0.13 and 0.28 eV), whose searches probably found different products. The other 2 weren't compared. RPBE has no dispersion term, so can put a state that dispersion binds, as it does a large adsorbed molecule, far too high. The methods' agreement is therefore also counted without it."], "members": [{"member": "to *Si (a back bond)", "note": "Its own record lists a doubt. It's to the lowest product found. The path's own is -0.31 eV in r²SCAN+rVV10.", "r²SCAN+rVV10": -0.88, "HSE06-D3(BJ)": -0.65, "rev-vdW-DF2": -0.74, "RPBE": -0.36}, {"member": "to *SiH (a dimer bond)", "note": "Its own record lists a doubt.", "r²SCAN+rVV10": -1.42, "HSE06-D3(BJ)": -1.2, "rev-vdW-DF2": -1.25, "RPBE": -0.8}], "agreement": {"margin": 0.03, "all methods but RPBE": {"on_each_member's_sign": {"agree": 2, "disagree": 0}, "on_each_pair's_order": {"agree": 1, "disagree": 0}}, "all methods": {"on_each_member's_sign": {"agree": 2, "disagree": 0}, "on_each_pair's_order": {"agree": 1, "disagree": 0}}, "HSE06-D3(BJ) against r²SCAN+rVV10": {"on_each_member's_sign": {"agree": 2, "disagree": 0}, "on_each_pair's_order": {"agree": 1, "disagree": 0}, "mean_difference": 0.225, "mean_absolute_difference_as_percent_of_the_mean_size": 19.6, "mean_absolute_difference_in_changes_between_members_as_percent_of_their_mean_size": 1.9}, "rev-vdW-DF2 against r²SCAN+rVV10": {"on_each_member's_sign": {"agree": 2, "disagree": 0}, "on_each_pair's_order": {"agree": 1, "disagree": 0}, "mean_difference": 0.155, "mean_absolute_difference_as_percent_of_the_mean_size": 13.5, "mean_absolute_difference_in_changes_between_members_as_percent_of_their_mean_size": 5.6}, "RPBE against r²SCAN+rVV10": {"on_each_member's_sign": {"agree": 2, "disagree": 0}, "on_each_pair's_order": {"agree": 1, "disagree": 0}, "mean_difference": 0.57, "mean_absolute_difference_as_percent_of_the_mean_size": 49.6, "mean_absolute_difference_in_changes_between_members_as_percent_of_their_mean_size": 18.5}}}]}